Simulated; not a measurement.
{"formula": "Ca2VO4", "space_group": "I-42d", "property": "refractive index and optical absorption", "method": {"name": "r²SCAN+U by independent particles, moved to HSE06's gap, without excitons, local fields, phonons or spin–orbit coupling", "program": "dft", "known_error": "We have no test on magnets, and in our tests on 54 other crystals with direct gaps over 1.2 eV, it missed the refractive index measured below the gap by 3% on average."}, "notes": ["The onsets share the error of HSE06's gap. In our tests on seven magnetic oxides of Ti or V, HSE06's gap was 0.9 to 2.2 eV wider than the measured one.", "The remaining notes are on the crystal's structure and ground state.", "r²SCAN+U can choose the wrong magnetic order, or give one to a crystal that really has none.", "A U can give moments to a compound with one d electron that really has none, as it does the metal SrVO₃, and VO₂, whose ions really pair."], "caution": "Some of these results are doubtful; see the notes after them.", "structure": {"cell": {"a": 7.751, "c": 6.94}, "sites": [["Ca", "8d", 0.2878, 0.25, 0.125], ["V", "4a", 0, 0, 0], ["O", "16e", 0.0411, 0.2053, 0.888]], "relaxed_in": "r²SCAN+U (U = 1 eV on V)", "starting_structure": "a calculated one from the Alexandria database"}, "values": {"refractive_index_at_long_wavelengths": 1.82, "electronic_permittivity": 3.3, "refractive_index_at_589_nm": 1.85, "refractive_index_at_589_nm_by_polarisation": {"across c": 1.88, "along c": 1.79}, "birefringence_at_long_wavelengths": 0.086, "birefringence_at_589_nm": 0.09, "abbe_number": 32, "onset_of_direct_absorption_at_1_per_μm_eV": 3.76, "onset_above_band_gap_eV": 0.92, "onset_of_direct_absorption_at_10_per_μm_eV": 4.89, "direct_absorption_at_589_nm_per_μm": 0, "efficiency_of_an_ideal_solar_cell_0.5_μm_thick_by_direct_absorption_percent": 1.0}, "ground_state": {"method": "r²SCAN+U", "program": "dft", "energy_above_hull_meV_per_atom": 56, "magnetic_order": "antiferromagnetic"}, "notes_on_the_results": {"notes": ["Every transition is moved up by 1.58 eV, which makes the least direct gap 2.84 eV, as in HSE06. That is also its band gap.", "The transition across r²SCAN+U's least direct gap, at Γ, is forbidden or nearly so: its Kane energy 2|p|²/m is under 0.01 eV. No transition at that point up to 3.0 eV higher has a mean Kane energy of 1 eV.", "Direct absorption that is under 1 per μm, but can still matter in a thick piece, begins at the least direct gap of 2.84 eV.", "Some polarisation reaches 1 per μm at 3.74 eV, and at 3.91 eV all of them do, a spread of 0.17 eV. By axis, it is first reached at 3.90 eV across c and 3.74 eV along c. In between, the strongest absorption falls back to 0.64 per μm, at 3.88 eV.", "Up to 10 eV, the mean ε₂, smoothed, has 5 peaks, of which the lowest in energy and the most prominent are 0.31 at 4.1 eV, 1.8 at 6.1 eV, 5.4 at 7.7 eV and 4.6 at 8.9 eV.", "Sunlight (AM1.5G) offers 2.8 mA/cm² above the band gap of 2.84 eV, of which a film 500 nm thick on a mirror, with no reflection at its front, absorbs 0.4. With only the radiative loss of a perfect absorber with that gap, a film's efficiency would be 1.0%. That is as uncertain as the absorption near the edge.", "The shift exceeds the gap that it corrects, so the strength of the absorption near the edge is uncertain. Where that absorption is strong, the index is uncertain too, even at long wavelengths. In a magnet one shift for all transitions is crude, and those within an ion's own shell, which colour many such crystals, are missing.", "The remaining notes are on the crystal's structure and ground state.", "Another structure of this formula, one built by analogy with a form of Ca₂MnO₄, in space group I4_1/acd, lies 44 meV per atom below the crystal."]}, "run_times": {"this_property": ["HSE06 single point (14 atoms, 32 k-points, spin-polarised): 21 s on 16 vCPUs (AMD EPYC).", "r²SCAN+U single point with independent-particle optics, 2 runs (14 atoms, 192 k-points, spin-polarised): 25 s (1 k-point for the optics, 49 empty bands) and 3.2 min (75 empty bands) on 16 vCPUs (AMD EPYC).", "Together these used 63 vCPU-minutes."]}}